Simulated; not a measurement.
{"formula": "RhPd3", "space_group": "I4/mmm", "property": "electric field gradients and quadrupole couplings", "method": {"name": "r²SCAN", "program": "our DFT code", "known_error": "In our tests on 74 crystals, none a known magnet or with a U, 83 quadrupole couplings lay typically 10% from the measured ones, but small ones can be far off, and in four salts with nearly degenerate d orbitals Fe's Mössbauer splittings were mostly 1.6 to 3 times too large."}, "notes": ["The gradients are for atoms at rest. Vzz is the tensor's principal value of largest size. A coupling is the size of eQVzz/h, for the isotope's tabulated quadrupole moment Q (Stone, IAEA, INDC(NDS)-0833, 2021). A site's number counts its element's sites in the structure's order.", "The gradients are those of the magnetic state, whose order, uneven filling of the orbitals or slight distortion can give a site a gradient or an asymmetry that the structure's symmetry forbids. Where it makes a site's atoms differ, the largest is given. An NQR line leaves out the hyperfine field of that order, which would split it.", "The remaining notes are on the crystal's structure and ground state.", "r²SCAN can give a metal moments that are too large, or that the real one lacks, and can choose the wrong order."], "caution": "Some of these results are doubtful; see the notes after them.", "structure": {"cell": {"a": 3.875, "c": 7.867}, "sites": [["Rh", "2a", 0, 0, 0], ["Pd", "2b", 0, 0, 0.5], ["Pd", "4d", 0, 0.5, 0.25]], "relaxed_in": "r²SCAN", "starting_structure": "a calculated one from the Materials Project"}, "values": {"sites": {"Rh": {"Vzz_1e21_V_per_m2": -0.66, "asymmetry": 0.0}, "Pd1": {"Vzz_1e21_V_per_m2": -2.76, "asymmetry": 0.0, "Vzz_axis": "along c", "isotope": "105Pd", "quadrupole_coupling_size_MHz": 44.0, "highest_NQR_line_MHz": 13.2}, "Pd2": {"Vzz_1e21_V_per_m2": 0.02}}}, "ground_state": {"method": "r²SCAN", "program": "our DFT code", "energy_above_hull_meV_per_atom": 58, "magnetic_order": "ferromagnetic"}, "notes_on_the_results": {"notes": ["At Pd2, a coarser mesh of k-points changes the gradient by 104%.", "By Löwdin's projections, Pd1's d orbitals hold 9.26 electrons, and dxy + dx²−y² − (dxz + dyz)/2 − dz² is −0.07, with z along the axis of Vzz; Pd2's d orbitals hold 9.24 electrons, and dxy + dx²−y² − (dxz + dyz)/2 − dz² is +0.01, with z along the axis of Vzz. These counts move charge from anions to cations, so they compare only between sites with like neighbours, and to about 0.03 electron. A positive imbalance makes Vzz more positive, but uneven p orbitals, which aren't counted, often outweigh it.", "The gradient at Pd1 and Pd2 is what is left of large parts that cancel. In our repeats of gradients over 0.3 × 10²¹ V/m² that passed our other checks, our DFT code's and VASP's sizes differed by over a quarter at 3 of 36 sites of Pd and 12 of 55 of Pt.", "At Rh, a coarser mesh of k-points may change the gradient by up to a quarter, or by 0.04 × 10²¹ V/m² where it is small.", "At Pd2 the asymmetry comes out as 0.00, with Vzz along c, and 105Pd's coupling and highest NQR line as 0.256 and 0.077 MHz. Only Vzz is given as a value, and it shows only that the gradient is near zero, since in a metal so small a one may be mostly the k-mesh's noise.", "The remaining notes are on the crystal's structure and ground state.", "Learned potentials relaxed some other structures of this formula and put them higher, and DFT didn't calculate them, so one may still be lower.", "The ground state leaves out spin–orbit coupling, which is strong on Rh, and can change or remove the moments, and with them the order and any gap."]}, "run_times": {"this_property": ["Our DFT code, r²SCAN single point with electric field gradients, 2 runs (4 atoms, spin-polarised): 29 s (6,615 k-points) and 2.3 min (18,000 k-points) on 16 vCPUs.", "Our DFT code, r²SCAN single point (4 atoms, 3,456 k-points, spin-polarised): 86 s on 4 vCPUs (Intel Xeon).", "Together these used 51 vCPU-minutes."]}}